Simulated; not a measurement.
{"formula": "GeS2", "space_group": "I-42d", "property": "surface energy and band edges", "of": {"face": "(1 0 1)", "termination": "half a plane of S, with S at 1.31 Å and Ge at 1.80 Å beneath it as cut"}, "method": {"name": "r²SCAN on a slab, with HSE06 for the band edges that are marked so", "program": "dft", "known_error": "In our tests on ten faces, ionisation energies were on average 0.4 eV off in HSE06 and 0.8 in r²SCAN, and up to 1.1 and 1.7 too low (MgO), and seven faces' affinities 0.3 and 0.4 eV off on average, and up to 0.9 and 1.2; the surface energy is untested."}, "notes": ["The band edges are the crystal's own, and leave out the face's states in the gap.", "The cut leaves half of one plane on each side, and a face that ends in a whole plane can have very different values.", "The cut breaks 3.3 Ge–S (2.23 Å) bonds per nm², for the two new faces together.", "The slab is bare and stoichiometric. A learned potential (PET-OMat) chose its cut and starting positions, from which r²SCAN relaxed it, with its middle held. A reconstruction may have been missed.", "The remaining notes are on the crystal's structure and ground state.", "The measured crystal that matches it was made under high pressure, and may be only metastable at normal pressure.", "A real form can lie above another if it is made at high pressure or temperature. DFT can also misrank two forms, as r²SCAN puts rutile above anatase, and hcp Co above bcc.", "The gap in r²SCAN is typically 20 to 30% too narrow, by our tests."], "caution": "Some of these results are doubtful; see the notes after them.", "structure": {"cell": {"a": 5.676, "c": 9.021}, "sites": [["Ge", "4a", 0, 0, 0], ["S", "8d", 0.2282, 0.25, 0.125]], "relaxed_in": "r²SCAN", "starting_structure": "a measured one from the Crystallography Open Database", "slab": {"atoms": 60, "thickness_A": 24.0, "surface_cell": {"a": 5.68, "b": 10.66, "gamma": 90.0}}}, "values": {"surface_energy_J_per_m2": 0.56, "ionisation_energy_eV": 6.68, "electron_affinity_eV": 3.72, "ionisation_energy_hse06_eV": 7.08, "electron_affinity_hse06_eV": 3.38, "gap_at_face_eV": 2.17, "filled_surface_states_above_valence_top_eV": 0.5, "empty_surface_states_below_conduction_bottom_eV": 0.29, "tensile_surface_stress_averaged_over_directions_N_per_m": -0.5, "outer_atoms_move_out_from_slab_middle_A": {"S": -0.11}}, "ground_state": {"method": "r²SCAN", "program": "dft", "energy_above_hull_meV_per_atom": 7, "magnetic_order": "none"}, "notes_on_the_results": {"notes": ["Relaxing forms new S–S bonds of 2.12 Å.", "It moves S atoms by up to 1.2 Å, so the values are of a face that has rearranged, and may no longer end as it was cut.", "The remaining notes are on the crystal's structure and ground state.", "Its volume ends 6% larger than in the measured structure from which it began, which is beyond the usual error.", "The crystal lies 7 meV per atom above another structure of this formula, a measured one (COD 2106673) in space group P2_1/c, whose strongest bonds, judged by their lengths, form layers."]}, "run_times": {"this_property": ["The learned potential PET-OMat, first guess at the structure, which DFT may not use (6 atoms): 6 s on 4 vCPUs (AMD EPYC).", "The learned potential PET-OMat, screening and relaxations of candidate slabs, 4 runs (at most 128 atoms): from 48 s (1 face) to 4.4 min (14 faces) on 16 vCPUs (Intel Xeon), summing to 7.4 min.", "r²SCAN single point, 10 runs (cell with vacuum): from 19 s (36 atoms, 8 k-points) to 2.4 min (42 atoms, 63 k-points) on 16 vCPUs, summing to 11 min.", "r²SCAN single point, 6 runs: from 7 s (6 atoms, 108 k-points) to 42 s (6 atoms, 1,386 k-points) on 4 vCPUs, summing to 2.1 min.", "r²SCAN relaxation in a fixed cell, 6 runs (cell with vacuum): from 1.9 min (72 atoms, 4 k-points, 4 steps) to 5.5 min (48 atoms, 4 k-points, 8 steps) on 16 vCPUs, summing to 20 min.", "r²SCAN single point with band energies, 3 runs (cell with vacuum): from 4.0 min (60 atoms, 8 k-points, bands at 18 k-points) to 8.1 min (72 atoms, 9 k-points, bands at 20 k-points) on 16 vCPUs (AMD EPYC), summing to 17 min.", "r²SCAN single point with band energies (6 atoms, 75 k-points, bands at 1 k-point): 4 s on 4 vCPUs (Intel Xeon).", "HSE06 single point with band energies (6 atoms, 75 k-points, bands at 7 k-points): 26 s on 16 vCPUs (AMD EPYC).", "HSE06 single point, 3 runs (cell with vacuum): from 11 min (36 atoms, 6 k-points) to 21 min (48 atoms, 4 k-points) on 16 vCPUs, summing to 48 min.", "Together these used 28 vCPU-hours.", "These runs were for 4 cuts of its faces together."]}}